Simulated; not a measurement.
{"formula": "V4SnC2Se", "space_group": "P-6m2", "property": "relaxed structure and formation energy", "method": {"name": "r²SCAN", "program": "dft", "known_error": "On magnetic metals in our tests, it missed measured formation enthalpies by 0.08 eV per atom and volumes by 2% on average. Its competing phases and elements may have used any of our builds. Put on one zero, their energies agreed within 0.13 meV per atom in nine of ten, but about one magnetic run in fifty ended in another state."}, "notes": ["A learned potential took the relaxation's first steps, and DFT finished it. No distortion of lower symmetry was looked for, except any that an order of spins or orbitals brings, so the crystal may be unstable against one.", "The values with spin–orbit coupling rest on a further run, with no atom moved and the spins started along c. All the others leave it out.", "The hull is built from a list of measured and predicted phases of these elements, in the same method. Most of those were relaxed by a learned potential and then loosely by DFT, which in a few left the potential's cell as it was.", "In our tests the cohesive energies of 22 transition metals missed by 0.4 eV per atom on average, and a compound carries its elements' errors in proportion.", "The states at the Fermi level are averaged over about 0.1 eV.", "A label such as V1 counts that element's sites, in the structure's order.", "Our list of phases has no other structure of this formula, so none was compared.", "r²SCAN can give a metal moments that are too large, or that the real one lacks, and can choose the wrong order."], "structure": {"cell": {"a": 3.146, "c": 12.036}, "sites": [["V", "2g", 0, 0, 0.3504], ["V", "2h", "1/3", "2/3", 0.1878], ["Sn", "1a", 0, 0, 0], ["C", "2i", "2/3", "1/3", 0.267], ["Se", "1d", "1/3", "2/3", 0.5]], "relaxed_in": "r²SCAN", "before_relaxation": {"source": "a calculated one from the Open Quantum Materials Database", "space_group": "P-6m2", "cell": {"a": 3.144, "c": 12.086}, "sites": [["V", "2g", 0, 0, 0.3493], ["V", "2h", "1/3", "2/3", 0.1869], ["Sn", "1a", 0, 0, 0], ["C", "2i", "2/3", "1/3", 0.2661], ["Se", "1d", "1/3", "2/3", 0.5]]}}, "values": {"formation_energy_eV_per_atom": -0.521, "energy_above_hull_meV_per_atom": 133, "cohesive_energy_eV_per_atom": 5.48, "band_gap_eV": 0.0, "states_at_fermi_level_per_eV_per_atom": 0.52, "unenhanced_sommerfeld_coefficient_mJ_per_K2_per_mol_of_atoms": 1.23, "density_g_per_cm3": 6.85, "volume_Å3_per_atom": 12.9, "magnetic_order": "antiferromagnetic", "kind_of_order_is_decided_in_this_method": true, "net_moment_μB_per_formula_unit": 0.0, "formation_energy_with_spin_orbit_eV_per_atom": -0.52, "band_gap_with_spin_orbit_eV": 0.0, "states_at_fermi_level_with_spin_orbit_per_eV_per_atom": 0.53, "dimensions_of_bonding": 3, "is_polar": false, "nearest_neighbours_Å": {"V–C": 2.05, "V–Se": 2.56, "V–Sn": 2.9}, "neighbours": {"V1": "3 C at 2.08 Å, 3 Se at 2.56 Å and 9 V (3 at 2.67 and 6 at 3.15 Å) [VC₃Se₃ octahedron, angles 76 to 99°]", "V2": "3 C at 2.05 Å, 9 V (3 at 2.67 and 6 at 3.15 Å) and 3 Sn at 2.90 Å", "Sn": "6 V at 2.90 Å and 6 Sn at 3.15 Å [anticuboctahedron]", "C": "6 V (3 at 2.05 and 3 at 2.08 Å)", "Se": "6 V at 2.56 Å"}, "lowest_mixture_of_other_formulas": [{"formula": "V6C5", "space_group": "P3_112", "share_of_atoms": 0.344, "formation_energy_eV_per_atom": -0.662, "structure_is_from": "the Materials Project"}, {"formula": "V2C", "space_group": "Pnma", "share_of_atoms": 0.281, "formation_energy_eV_per_atom": -0.572, "structure_is_by_analogy": true}, {"formula": "VSe", "space_group": "P6_3/mmc", "share_of_atoms": 0.25, "formation_energy_eV_per_atom": -1.059, "structure_is_from": "the Materials Project"}, {"formula": "Sn", "share_of_atoms": 0.125}], "energy_above_that_mixture_meV_per_atom": 133}, "notes_on_the_results": {"notes": ["Through its 3 C and 3 Se, V1 shares a face with 1 V, edges with 9 V, and corners with 9 V (V–C/Se–V 138 to 179°). Through its 3 C, V2 shares edges with 3 V, and corners with 9 V (V–C–V 100 to 179°). That count leaves out Sn.", "The formation energy is relative to bcc V, grey Sn, graphite and trigonal Se.", "The V₂C in the mixture lies 9 meV per atom below a measured form, which is in space group Pbcn (COD 1533881)."]}, "run_times": {"relaxation_and_ground_state": ["The learned potential PET-OMat, first guess at the structure, which DFT may not use (8 atoms): 10 s on 4 vCPUs (Intel Xeon).", "r²SCAN single point (8 atoms, 128 k-points, spin-polarised): 40 s on 4 vCPUs (AMD EPYC).", "r²SCAN relaxation, 4 runs (spin-polarised): from 14 s (8 atoms, 432 k-points, 6 steps) to 70 s (16 atoms, 180 k-points, 14 steps) on 16 vCPUs, summing to 2.1 min.", "r²SCAN single point, 13 runs: from 8 s (8 atoms, 363 k-points, light settings) to 37 s (16 atoms, 242 k-points, spin-polarised, light settings) on 4 vCPUs, summing to 4.2 min.", "r²SCAN single point, 10 runs (16 atoms, spin-polarised): from 13 s (288 k-points, light settings) to 30 s (512 k-points) on 16 vCPUs, summing to 3.0 min.", "r²SCAN single point with band energies (16 atoms, 512 k-points, bands at 116 k-points, spin-polarised): 40 s on 16 vCPUs (AMD EPYC).", "r²SCAN single point with density of states (16 atoms, 162 k-points, 1,296-point k-mesh for the density of states, spin-polarised): 27 s on 16 vCPUs (AMD EPYC).", "r²SCAN+SOC single point with density of states (16 atoms, 162 k-points, 1,296-point k-mesh for the density of states): 81 s on 16 vCPUs (AMD EPYC).", "Together these used 2.3 vCPU-hours."]}}